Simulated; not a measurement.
{"material": "amorphous Si₀.₉Mg₀.₁O₁.₉ on monolayer MoS₂", "family": "amorphous insulators on monolayer channels", "design": {"channel": "MoS2", "host": "Si", "guest": "Mg", "share": 0.1, "nitrogen": 0}, "what": "one cell of amorphous Si₀.₉Mg₀.₁O₁.₉", "formula": "Mg4O76Si36", "method": "Quenched from the melt with the learned potential PET-MAD, which also gave the vibrations, and relaxed with its cell in r²SCAN (our DFT code). The gap with vibrations is from one snapshot, so its difference from the gap at rest is noisy. A gap is at Γ. It passes over one filled level for every 20 anions, and up to as many empty ones that are spread over fewer than ten atoms. The optical permittivity is from r²SCAN in VASP.", "check_against_measurements": {"summary": "This method failed its check, against 20 barriers for holes by photoemission on MoS₂ and WS₂ of one or more layers. A change of insulator was 1.31 eV off (root mean square), where 0.5 was allowed and predicting no change gives 1.28. The values were 1.0 eV off, and the worst, one each of TiO₂ and ZnO, 2.5 eV. Three changes of channel on silica were 0.95 eV off, against 0.57. Six conduction edges by internal photoemission were from 0.4 eV too low to 1.4 eV too high. These figures are from before hydrogen was tethered to the anions in the melt. The channel's gap, which the barrier for electrons subtracts, is unchecked, as are the density, the permittivity and the bonds.", "properties": {}}, "caveats": ["By our own rule, a cell is partly crystallised if its cations' strongest Bragg peak is over half a perfect crystal's. Glassy ones have 0.15 to 0.4 of it, and some lie between.", "The hybrid's gaps of these glasses can miss those of real films by about 2 eV either way. Silica's is 9.9 eV against a measured 8.9 (Afanas'ev and Stesmans, 2000)."], "quench_ps": 13.8, "partly_crystallised": false, "density_g_cm3": 2.327, "optical_permittivity_zz": 2.233, "gap_ev": {"r2scan": 4.642, "hse06": 5.74, "dielectric_dependent_pbe0": 8.521, "dielectric_dependent_pbe0_with_vibrations": 8.365}, "cations": {"Mg": {"anions_around": 4.5, "median_bond_angstrom": 2.014}, "Si": {"anions_around": 4.0, "median_bond_angstrom": 1.621}}, "largest_force_left_ev_angstrom": 0.02, "structure_from_learned_potential": {"lattice_angstrom": [[11.868, 0.0, 0.0], [0.0, 11.868, 0.0], [0.0, 0.0, 11.868]], "sites_fractional": [["O", 0.7515, 0.0877, 0.9442], ["O", 0.5826, 0.9553, 0.8708], ["O", 0.4106, 0.4978, 0.3759], ["O", 0.1986, 0.4668, 0.3296], ["O", 0.5278, 0.0087, 0.526], ["O", 0.5961, 0.1078, 0.7157], ["O", 0.284, 0.5946, 0.6143], ["Si", 0.9272, 0.6132, 0.4765], ["O", 0.6916, 0.1262, 0.2155], ["O", 0.1347, 0.9077, 0.4645], ["O", 0.7037, 0.4182, 0.7053], ["O", 0.515, 0.7169, 0.4906], ["O", 0.5521, 0.374, 0.5355], ["O", 0.3117, 0.5994, 0.198], ["Si", 0.2474, 0.5609, 0.7365], ["O", 0.2116, 0.6602, 0.8251], ["Si", 0.274, 0.7337, 0.9224], ["Si", 0.2162, 0.9698, 0.5559], ["O", 0.84, 0.6028, 0.3676], ["O", 0.3115, 0.2873, 0.8373], ["O", 0.8317, 0.9722, 0.177], ["Si", 0.5705, 0.267, 0.4528], ["Si", 0.4319, 0.0517, 0.4342], ["Si", 0.8913, 0.8306, 0.8724], ["Si", 0.5527, 0.6986, 0.6189], ["O", 0.7738, 0.3058, 0.1567], ["Si", 0.3237, 0.488, 0.2772], ["O", 0.1078, 0.2135, 0.4626], ["O", 0.3685, 0.6799, 0.0029], ["Si", 0.9176, 0.8689, 0.2158], ["Si", 0.0578, 0.371, 0.7579], ["Si", 0.0466, 0.8255, 0.0044], ["O", 0.9392, 0.9148, 0.5702], ["O", 0.6357, 0.9586, 0.0829], ["O", 0.4841, 0.7454, 0.1942], ["O", 0.1907, 0.2224, 0.2567], ["Mg", 0.5166, 0.8278, 0.3295], ["O", 0.7955, 0.2593, 0.8126], ["O", 0.799, 0.5753, 0.8059], ["O", 0.7915, 0.4278, 0.9489], ["Si", 0.8675, 0.021, 0.6146], ["O", 0.9315, 0.134, 0.5725], ["Si", 0.8, 0.6649, 0.7023], ["O", 0.1422, 0.47, 0.7344], ["O", 0.174, 0.3742, 0.0851], ["Mg", 0.8709, 0.1447, 0.18], ["O", 0.0182, 0.5126, 0.4614], ["O", 0.8271, 0.5308, 0.1371], ["O", 0.9303, 0.415, 0.7635], ["Si", 0.835, 0.1352, 0.8457], ["Si", 0.2047, 0.2446, 0.1249], ["Si", 0.8854, 0.6108, 0.2382], ["Mg", 0.8957, 0.583, 0.9373], ["O", 0.6609, 0.9067, 0.306], ["O", 0.9597, 0.1368, 0.9023], ["O", 0.0158, 0.3508, 0.3132], ["O", 0.5333, 0.5593, 0.6398], ["Si", 0.5757, 0.4289, 0.6581], ["O", 0.9821, 0.1377, 0.2877], ["O", 0.0744, 0.2626, 0.6802], ["Si", 0.0645, 0.1673, 0.5822], ["Si", 0.6288, 0.0746, 0.5847], ["O", 0.8693, 0.7408, 0.1989], ["O", 0.56, 0.3065, 0.13], ["O", 0.363, 0.3847, 0.1888], ["O", 0.1357, 0.059, 0.6247], ["Si", 0.691, 0.983, 0.2054], ["Si", 0.0072, 0.8625, 0.4637], ["O", 0.197, 0.1151, 0.8805], ["O", 0.4376, 0.1181, 0.8903], ["O", 0.7746, 0.8697, 0.9271], ["O", 0.418, 0.9834, 0.723], ["O", 0.465, 0.7658, 0.7003], ["Si", 0.7987, 0.4019, 0.8035], ["O", 0.5028, 0.3632, 0.7524], ["Si", 0.367, 0.8576, 0.7251], ["O", 0.8588, 0.6081, 0.5931], ["Si", 0.0717, 0.2255, 0.3305], ["O", 0.5049, 0.536, 0.1122], ["O", 0.4631, 0.189, 0.4194], ["Si", 0.6843, 0.9672, 0.9576], ["O", 0.3111, 0.1988, 0.0514], ["O", 0.9419, 0.7355, 0.9668], ["O", 0.8755, 0.7707, 0.7529], ["O", 0.0971, 0.1741, 0.0655], ["O", 0.4489, 0.3837, 0.9692], ["Si", 0.0659, 0.4745, 0.3378], ["O", 0.3249, 0.8398, 0.8533], ["O", 0.9554, 0.3513, 0.0729], ["Si", 0.3183, 0.176, 0.9154], ["O", 0.3108, 0.0469, 0.4993], ["Si", 0.0663, 0.4048, 0.0107], ["O", 0.6808, 0.7188, 0.6637], ["O", 0.7411, 0.9991, 0.5736], ["O", 0.8513, 0.037, 0.7512], ["O", 0.0415, 0.5242, 0.9645], ["O", 0.021, 0.8786, 0.1265], ["Si", 0.4212, 0.6496, 0.1295], ["Si", 0.6532, 0.2602, 0.2137], ["Si", 0.4674, 0.4055, 0.1017], ["Si", 0.0844, 0.1719, 0.9306], ["O", 0.9994, 0.7279, 0.4735], ["Mg", 0.4009, 0.5845, 0.5049], ["O", 0.9513, 0.8932, 0.3432], ["O", 0.6602, 0.1901, 0.5209], ["O", 0.6344, 0.3079, 0.3378], ["O", 0.1716, 0.7818, 0.0016], ["O", 0.0144, 0.5644, 0.2444], ["O", 0.0031, 0.9081, 0.8993], ["Si", 0.5088, 0.0444, 0.7998], ["Si", 0.4044, 0.3876, 0.8425], ["O", 0.4337, 0.9711, 0.3302], ["O", 0.0817, 0.315, 0.893], ["Si", 0.8304, 0.4045, 0.0798], ["O", 0.2652, 0.8681, 0.6343], ["O", 0.3475, 0.5033, 0.8102]]}, "structure_after_r2scan": {"lattice_angstrom": [[12.047, 0.217, 0.012], [0.217, 11.915, -0.1], [0.012, -0.1, 11.558]], "sites_fractional": [["O", 0.8012, 0.0829, 0.9752], ["O", 0.6291, 0.9928, 0.863], ["O", 0.3999, 0.4867, 0.4006], ["O", 0.1951, 0.4558, 0.3359], ["O", 0.5256, 0.0056, 0.5173], ["O", 0.5872, 0.1232, 0.6965], ["O", 0.2595, 0.6152, 0.6079], ["Si", 0.9284, 0.6141, 0.4812], ["O", 0.688, 0.1308, 0.2138], ["O", 0.1436, 0.8964, 0.4774], ["O", 0.7138, 0.4149, 0.7076], ["O", 0.5049, 0.7217, 0.4895], ["O", 0.554, 0.3624, 0.549], ["O", 0.3123, 0.5956, 0.2193], ["Si", 0.233, 0.5687, 0.7303], ["O", 0.2117, 0.6606, 0.8351], ["Si", 0.2769, 0.7319, 0.9329], ["Si", 0.2167, 0.971, 0.5677], ["O", 0.8434, 0.6091, 0.3685], ["O", 0.3276, 0.2861, 0.8228], ["O", 0.8245, 0.9659, 0.1919], ["Si", 0.5592, 0.2666, 0.449], ["Si", 0.4218, 0.0561, 0.4361], ["Si", 0.9007, 0.8324, 0.8637], ["Si", 0.5546, 0.6983, 0.6161], ["O", 0.7631, 0.3118, 0.1545], ["Si", 0.3205, 0.48, 0.2935], ["O", 0.087, 0.1878, 0.4522], ["O", 0.3639, 0.6674, 0.0151], ["Si", 0.9196, 0.8665, 0.2163], ["Si", 0.0548, 0.3776, 0.7522], ["Si", 0.051, 0.8277, 0.9987], ["O", 0.9441, 0.9197, 0.5672], ["O", 0.6417, 0.9648, 0.0832], ["O", 0.4755, 0.7431, 0.2063], ["O", 0.183, 0.2059, 0.2515], ["Mg", 0.5076, 0.8373, 0.336], ["O", 0.7952, 0.2407, 0.8194], ["O", 0.7873, 0.613, 0.8166], ["O", 0.7823, 0.4256, 0.9442], ["Si", 0.8641, 0.0179, 0.618], ["O", 0.9221, 0.1366, 0.5933], ["Si", 0.795, 0.6825, 0.702], ["O", 0.1261, 0.4838, 0.7316], ["O", 0.1622, 0.3663, 0.0921], ["Mg", 0.8585, 0.134, 0.1531], ["O", 0.0138, 0.5066, 0.4656], ["O", 0.829, 0.5301, 0.1348], ["O", 0.9241, 0.4075, 0.7698], ["Si", 0.8558, 0.1234, 0.8505], ["Si", 0.2004, 0.2353, 0.1191], ["Si", 0.89, 0.6092, 0.2367], ["Mg", 0.8881, 0.5889, 0.9388], ["O", 0.6466, 0.9168, 0.3149], ["O", 0.9873, 0.1365, 0.8591], ["O", 0.0141, 0.3448, 0.3111], ["O", 0.5497, 0.5606, 0.6369], ["Si", 0.5847, 0.431, 0.6649], ["O", 0.9712, 0.1381, 0.2603], ["O", 0.0758, 0.2744, 0.6641], ["Si", 0.054, 0.1643, 0.583], ["Si", 0.6269, 0.0736, 0.5685], ["O", 0.8788, 0.7381, 0.1938], ["O", 0.5546, 0.3026, 0.1115], ["O", 0.3635, 0.3801, 0.1999], ["O", 0.1278, 0.0594, 0.632], ["Si", 0.6869, 0.9872, 0.2142], ["Si", 0.0176, 0.8561, 0.4677], ["O", 0.2181, 0.1175, 0.8609], ["O", 0.4523, 0.1213, 0.8917], ["O", 0.791, 0.8668, 0.9385], ["O", 0.4486, 0.9659, 0.7377], ["O", 0.4617, 0.7504, 0.707], ["Si", 0.7988, 0.377, 0.8072], ["O", 0.5205, 0.3811, 0.7745], ["Si", 0.3779, 0.8548, 0.7395], ["O", 0.8568, 0.6115, 0.5973], ["Si", 0.06, 0.2141, 0.3177], ["O", 0.5035, 0.5304, 0.1297], ["O", 0.4498, 0.1929, 0.4275], ["Si", 0.7117, 0.9743, 0.9671], ["O", 0.3126, 0.2025, 0.0457], ["O", 0.9589, 0.7341, 0.9518], ["O", 0.8748, 0.7891, 0.7361], ["O", 0.1038, 0.166, 0.0465], ["O", 0.417, 0.4054, 0.9751], ["Si", 0.0642, 0.4654, 0.3401], ["O", 0.3346, 0.8349, 0.8692], ["O", 0.946, 0.3381, 0.0618], ["Si", 0.3313, 0.1794, 0.907], ["O", 0.3076, 0.0491, 0.5124], ["Si", 0.058, 0.3971, 0.0119], ["O", 0.6786, 0.7347, 0.6504], ["O", 0.7413, 0.9994, 0.5709], ["O", 0.8447, 0.0203, 0.7598], ["O", 0.0279, 0.5168, 0.9706], ["O", 0.0128, 0.8856, 0.1193], ["Si", 0.4172, 0.6437, 0.1455], ["Si", 0.6448, 0.2637, 0.2058], ["Si", 0.4597, 0.4055, 0.1062], ["Si", 0.1027, 0.1718, 0.9083], ["O", 0.0044, 0.7231, 0.4805], ["Mg", 0.3845, 0.6059, 0.5064], ["O", 0.9674, 0.8865, 0.3424], ["O", 0.657, 0.1789, 0.4905], ["O", 0.6081, 0.3156, 0.3288], ["O", 0.1765, 0.7892, 0.0115], ["O", 0.0154, 0.5555, 0.2437], ["O", 0.0092, 0.9096, 0.8908], ["Si", 0.5277, 0.0532, 0.7963], ["Si", 0.4023, 0.3957, 0.8384], ["O", 0.4174, 0.9787, 0.326], ["O", 0.0915, 0.3167, 0.8849], ["Si", 0.8256, 0.4028, 0.0771], ["O", 0.2737, 0.8804, 0.6544], ["O", 0.3389, 0.4974, 0.7795]]}, "run_times": ["r²SCAN and HSE06 on the channel in our DFT code, 2 runs (3 to 12 atoms): 8 to 30 s each on 16 vCPUs (AMD EPYC, Intel Xeon).", "melt, quench and vibrations of the glass with PET-MAD, 6 runs (116 atoms): 1,085 to 1,237 s each on 4 vCPUs (Intel Xeon).", "r²SCAN relaxation of the glass in our DFT code, 6 runs (116 atoms): 180 to 485 s each on 16 vCPUs (AMD EPYC, Intel Xeon).", "levels of the glass in our DFT code, once with HSE06 and twice with dielectric-dependent PBE0, 6 runs (116 atoms): 208 to 313 s each on 16 vCPUs (AMD EPYC).", "melt and quench of the film with PET-MAD, 16 runs (140 atoms): 2,086 to 3,187 s each on 4 vCPUs (AMD EPYC).", "relaxation of the sheet on the film with PET-MAD and D3, 16 runs (176 atoms): 376 to 740 s each on 4 vCPUs (AMD EPYC).", "r²SCAN+rVV10 relaxation of the stack in our DFT code, 16 runs (176 atoms): 54 to 127 s each on 16 vCPUs (AMD EPYC, Intel Xeon)."]}